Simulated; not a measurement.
{"formula": "BaSnP2", "space_group": "I-42d", "property": "effective masses", "method": {"name": "r²SCAN+rVV10 without spin–orbit coupling or phonons, as the bare bands' conductivity masses, averaged over each edge's carriers at 300 K", "program": "The DFT code and BoltzTraP2 26.3.1", "known_error": "In our tests against HSE06 with spin–orbit coupling, r²SCAN's mean masses were 8% off for the electrons of 12 semiconductors and 13% off for the holes of nine, which were mostly too light."}, "notes": ["A carrier's mass is the harmonic mean over directions.", "The distance to the next band is the least at one k-point, among the states within 0.1 eV of the edge.", "Coordinates of k are in the reciprocal axes of the conventional cell."], "caution": "The crystal's structure or ground state is in some doubt; see the notes after the results.", "structure": {"cell": {"a": 7.451, "c": 8.282}, "sites": [["Ba", "4a", 0, 0, 0], ["Sn", "4b", 0, 0, 0.5], ["P", "8d", 0.3235, 0.25, 0.125]], "relaxed_in": "r²SCAN+rVV10", "starting_structure": "a calculated one from the Alexandria database"}, "values": {"electron_mass_mₑ": 0.53, "electron_masses_by_direction_mₑ": {"in the ab plane": 0.45, "along c": 0.83}, "electron_density_of_states_mass_mₑ": 1.3, "effective_density_of_conduction_states_at_300_K_per_cm3": 3.7e+19, "conduction_bottom_at": "near k = (0.63, 0, 0)", "distance_to_the_next_conduction_band_eV": 0.33, "hole_mass_mₑ": 0.42, "hole_masses_by_direction_mₑ": {"in the ab plane": 0.68, "along c": 0.24}, "hole_density_of_states_mass_mₑ": 0.46, "effective_density_of_valence_states_at_300_K_per_cm3": 7.7e+18, "valence_top_at": "Γ", "distance_to_the_next_valence_band_eV": 1.19}, "ground_state": {"method": "r²SCAN+rVV10", "program": "dft", "energy_above_hull_meV_per_atom": 66, "magnetic_order": "none"}, "notes_on_the_results": {"notes": ["The remaining notes are on the crystal's structure and ground state.", "At its size, the gap in r²SCAN+rVV10 is typically 20 to 40% too narrow, by our tests, and can be under half the real one."]}, "run_times": {"this_property": ["r²SCAN+rVV10 single point with band energies, 2 runs (8 atoms, 45 k-points): 7 s (bands at 30 k-points) and 7 s (bands at 1 k-point) on 4 vCPUs (AMD EPYC).", "r²SCAN+rVV10 single point with band energies, 5 runs (8 atoms, 45 k-points): from 12 s (bands at 173 k-points) to 17 s (bands at 320 k-points) on 16 vCPUs (AMD EPYC), summing to 71 s.", "BoltzTraP2, band interpolation and Boltzmann transport (8 atoms, 3 bands, 603 irreducible k-points): 15 s on 4 vCPUs (AMD EPYC).", "Together these used 21 vCPU-minutes."]}}